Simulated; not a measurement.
{"formula": "Ba2SnTe2F2", "space_group": "P-4m2", "property": "refractive index and optical absorption", "method": {"name": "r²SCAN+rVV10 by independent particles, moved to HSE06's gap, without excitons, local fields, phonons or spin–orbit coupling", "program": "dft", "known_error": "In our tests on 54 crystals with direct gaps over 1.2 eV, it missed the refractive index measured below the gap by 3% on average, while Abbe numbers were about a quarter too high, and absorption near the edge was often only half the measured."}, "notes": ["If p, d or f levels of Te form a band edge, spin–orbit coupling mixes them, which can brighten a weak or forbidden transition, though not one that parity forbids, and can shrink the spread between polarisations.", "The onsets share the error of HSE06's gap. In our tests on 150 semiconductors to which it gave 1 to 4 eV, HSE06 missed the measured gap by 0.3 eV on average, and was up to about 1 eV too narrow in ionic ones.", "The remaining notes are on the crystal's structure and ground state.", "Without spin–orbit coupling, a narrow gap in r²SCAN+rVV10 of a compound of Sb, Te, Hg or Tl can be too wide as well as too narrow.", "With spin–orbit coupling a gap in r²SCAN+rVV10 is usually too narrow, so it needn't be nearer the real one than the gap without."], "caution": "Some of these results are doubtful; see the notes after them.", "structure": {"cell": {"a": 4.496, "c": 10.56}, "sites": [["Ba", "2g", 0, 0.5, 0.3661], ["Sn", "1a", 0, 0, 0], ["Te", "2g", 0, 0.5, 0.7986], ["F", "1c", 0.5, 0.5, 0.5], ["F", "1d", 0, 0, 0.5]], "relaxed_in": "r²SCAN+rVV10", "starting_structure": "a calculated one from the Open Quantum Materials Database"}, "values": {"refractive_index_at_long_wavelengths": 2.62, "electronic_permittivity": 6.85, "refractive_index_at_589_nm": 2.98, "refractive_index_at_589_nm_by_polarisation": {"across c": 2.89, "along c": 3.15}, "birefringence_at_long_wavelengths": 0.148, "birefringence_at_589_nm": 0.26, "abbe_number": null, "onset_of_direct_absorption_at_1_per_μm_eV": 1.9, "onset_above_band_gap_eV": 0.41, "onset_of_direct_absorption_at_10_per_μm_eV": 2.01, "direct_absorption_at_589_nm_per_μm": 16, "efficiency_of_an_ideal_solar_cell_0.5_μm_thick_by_direct_absorption_percent": 19.4}, "ground_state": {"method": "r²SCAN+rVV10", "program": "dft", "energy_above_hull_meV_per_atom": 84, "magnetic_order": "none"}, "notes_on_the_results": {"notes": ["Every transition is moved up by 0.25 eV, which makes the least direct gap 1.79 eV, as in HSE06. The band gap in HSE06 is 1.49 eV, and without phonons nothing is absorbed between the two.", "The transition across r²SCAN+rVV10's least direct gap, at Z, is weak: its Kane energy 2|p|²/m is 0.66 eV, as a mean over polarisations (0.00 across c and 2.0 along c). The first transition at that point whose mean Kane energy is 1 eV or more lies 1.49 eV higher.", "Some polarisation reaches 1 per μm at 1.81 eV, and at 1.95 eV all of them do, a spread of 0.14 eV. By axis, it is first reached at 1.95 eV across c and 1.81 eV along c.", "Up to 9 eV, the mean ε₂, smoothed by 0.1 eV, has 5 peaks, of which the lowest in energy and the most prominent are 3.4 at 2.1 eV, 5.4 at 2.8 eV, 11 at 3.8 eV and 12 at 4.4 eV.", "Light of 589 nm lies above the direct gap, so the index there is the real part of a complex one, which we haven't tested and which can change fast with the wavelength. The mean index doesn't rise from 656 nm to 486, where it is 3.18 and 3.12, so it has no Abbe number.", "Sunlight (AM1.5G) offers 29.2 mA/cm² above the band gap of 1.49 eV, of which a film 500 nm thick on a mirror, with no reflection at its front, absorbs 17.8 by direct transitions. With only the radiative loss of a perfect absorber with that gap, a film's efficiency would be 19.4%. With so indirect a gap a real film also absorbs with a phonon's help, as silicon does, and could be far more efficient.", "Spin–orbit coupling, which is left out, narrows the least direct gap by 0.06 eV, and may move the onsets by as much."]}, "run_times": {"this_property": ["HSE06 single point with band energies (7 atoms, 72 k-points, bands at 5 k-points): 20 s on 16 vCPUs (AMD EPYC).", "r²SCAN+rVV10 single point with independent-particle optics (7 atoms, 100 k-points, 50-point k-mesh for the optics, 88 bands, k·p interpolation between the k-points): 37 s on 4 vCPUs (AMD EPYC).", "r²SCAN+rVV10 single point with independent-particle optics (7 atoms, 100 k-points, 1 k-point for the optics, 24 empty bands): 22 s on 4 vCPUs (AMD EPYC).", "Together these used 9.3 vCPU-minutes."]}}